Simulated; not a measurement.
{"formula": "Y6PSe2S3", "space_group": "C2/m", "property": "orbital make-up of the electronic states", "method": {"name": "r²SCAN, with Löwdin's projections of the states", "program": "our DFT code", "known_error": "In our tests on 61 crystals, our DFT code and VASP agreed within 0.05 eV on a centre and 1 point on a share nine times in ten, but another choice of orbitals often changes a share by 10 to 60% of itself, and typically moves a centre by 0.1 eV, or by 0.3 for an early metal's d and 0.7 for a metal's p."}, "notes": ["Our DFT code projects the states on free atoms' orbitals, made orthogonal by Löwdin's method, and our own script averages over energy, so counts and shares are approximate.", "A shell's centre is the mean energy of the middle 80% of its filled states, over all its element's atoms, and its marks are the means around their 10% and 90% points. Its count includes its share of the bonds, so a formally empty shell has one too.", "Energies are from the Fermi level, and states are counted down to −17 eV. A shell may have gaps between its marks, so its centre is a mean and needn't be a level. Weight in a distant band can pull a mark far out, and the centre too.", "Densities of states are of both spins, and are converged to about 5%, except beside narrow peaks and in dips. Those at the Fermi level are averaged over about 0.1 eV, so beside a steep edge they take in its tail.", "The rest of the states lies in shells that aren't named, such as most elements' outer s, or in no orbital, as between the atoms. Most metals' empty p shells aren't projected on, so their neighbours' counts and shares take in part of that weight.", "The d shell of Y is wide enough to take in part of the neighbours' states, so its weight in the filled states and at the Fermi level can be too high.", "These states are calculated without spin–orbit coupling, which would split Se 4p."], "values": {"filled_shells": {"Y 4d": {"electrons_per_atom": 2.1, "centre_eV": null, "lower_mark_eV": null, "upper_mark_eV": -0.4}, "P 3p": {"electrons_per_atom": 3.9, "centre_eV": -3.6, "lower_mark_eV": -4.9, "upper_mark_eV": -3.2}, "Se 4p": {"electrons_per_atom": 4.7, "centre_eV": -4.99, "lower_mark_eV": -6.2, "upper_mark_eV": -4.0}, "S 3p": {"electrons_per_atom": 4.6, "centre_eV": -5.57, "lower_mark_eV": -6.5, "upper_mark_eV": -4.5}}, "states_at_the_fermi_level_per_eV_per_atom": 0.37, "mean_states_per_eV_per_atom_in_ranges_from_the_fermi_level": {"−1.5 to 0 eV": 0.25, "−0.3 to 0 eV": 0.34, "0 to 0.3 eV": 0.38, "0 to 1.5 eV": 0.56}, "shares_at_the_fermi_level_percent": {"Y 4d": 84, "S 3p": 4, "Se 4p": 3, "P 3p": 2, "the rest": 8}, "states_at_the_fermi_level_per_eV_per_atom_of_its_element": {"Y 4d": 0.62, "P 3p": 0.076, "Se 4p": 0.073, "S 3p": 0.053}}, "structure": {"cell": {"a": 6.906, "b": 11.977, "c": 6.88, "beta": 109.51}, "sites": [["Y", "4i", 0.2291, 0, 0.7388], ["Y", "8j", 0.2444, 0.1583, 0.2598], ["P", "2a", 0, 0, 0], ["Se", "4g", 0, 0.3338, 0], ["S", "2d", 0, 0.5, 0.5], ["S", "4h", 0, 0.1721, 0.5]], "relaxed_in": "r²SCAN", "starting_structure": "a calculated one from the Alexandria database"}, "ground_state": {"method": "r²SCAN", "program": "our DFT code", "energy_above_hull_meV_per_atom": 11, "magnetic_order": "none"}, "notes_on_the_results": {"notes": ["Part of Y 4d lies far down, among the s bands, which pull its lower mark down to −10.9 eV, and can pull its centre too, which comes out at −3.96 eV, so neither is given as a value.", "Within 1.5 eV of the Fermi level the density of states, per eV and atom and averaged over about 0.1 eV, is highest (0.82) at the upper end of that range. Within 1.5 eV of the Fermi level it is lowest (0.11) at the lower end of that range."]}, "run_times": {"this_property": ["Our DFT code, r²SCAN single point with density of states (12 atoms, 6×6×6 k-mesh, 1,440-point k-mesh for the density of states): 47 s on 16 vCPUs (AMD EPYC)."]}}